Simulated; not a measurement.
{"formula": "NH4N2SO2F5", "space_group": "P2_1/m", "property": "orbital make-up of the electronic states", "method": {"name": "r²SCAN+rVV10, with Löwdin's projections of the states", "program": "our DFT code", "known_error": "In our tests on 61 crystals, our DFT code and VASP agreed within 0.05 eV on a centre and 1 point on a share nine times in ten, but another choice of orbitals often changes a share by 10 to 60% of itself, and typically moves a centre by 0.1 eV, or by 0.3 for an early metal's d and 0.7 for a metal's p."}, "notes": ["Our DFT code projects the states on free atoms' orbitals, made orthogonal by Löwdin's method, and our own script averages over energy, so counts and shares are approximate.", "A shell's centre is the mean energy of the middle 80% of its filled states, over all its element's atoms, and its marks are the means around their 10% and 90% points. Its count includes its share of the bonds, so a formally empty shell has one too.", "Energies are from the valence-band top, and states are counted down to −12 eV. A shell may have gaps between its marks, so its centre is a mean and needn't be a level. Weight in a distant band can pull a mark far out, and the centre too.", "The shares of the highest filled and the lowest empty state are means over any states that are degenerate with them. Those within 0.3 eV can differ, since a flatter band nearby can outweigh that state.", "The rest of the states lies in shells that aren't named, such as most elements' outer s, or in no orbital, as between the atoms.", "The remaining notes are on the crystal's structure and ground state.", "In a crystal of molecules, the gap in r²SCAN+rVV10 was typically 35 to 45% narrower than by G₀W₀ in our tests."], "caution": "Some of these results are doubtful; see the notes after them.", "values": {"filled_shells": {"N 2p": {"electrons_per_atom": 3.2, "centre_eV": -5.54, "lower_mark_eV": -8.1, "upper_mark_eV": -0.5}, "H 1s": {"electrons_per_atom": 0.4, "centre_eV": -7.11, "lower_mark_eV": -8.1, "upper_mark_eV": -6.3}, "S 3p": {"electrons_per_atom": 1.3, "centre_eV": -9.57, "lower_mark_eV": -10.6, "upper_mark_eV": -7.4}, "O 2p": {"electrons_per_atom": 4.5, "centre_eV": -2.46, "lower_mark_eV": -7.7, "upper_mark_eV": -0.1}, "F 2p": {"electrons_per_atom": 5.3, "centre_eV": -4.95, "lower_mark_eV": -8.5, "upper_mark_eV": -3.1}}, "shares_within_0.3_eV_of_the_valence_band_top_percent": {"O 2p": 70, "N 2p": 22, "F 2p": 3, "the rest": 3}, "shares_within_0.3_eV_of_the_conduction_band_bottom_percent": {"N 2p": 50, "O 2p": 33, "F 2p": 5, "S 3p": 2, "H 1s": 2, "the rest": 8}, "shares_of_the_highest_filled_state_percent": {"O 2p": 80, "N 2p": 13, "F 2p": 2, "the rest": 4}, "shares_of_the_lowest_empty_state_percent": {"N 2p": 50, "O 2p": 33, "H 1s": 4, "F 2p": 3, "S 3p": 2, "the rest": 8}}, "structure": {"cell": {"a": 5.141, "b": 5.399, "c": 10.792, "beta": 100.79}, "sites": [["N", "2e", 0.0055, 0.25, 0.4075], ["N", "2e", 0.5316, 0.25, 0.6458], ["N", "2e", 0.7891, 0.25, 0.3208], ["H", "2e", 0.3368, 0.25, 0.5998], ["H", "2e", 0.6552, 0.25, 0.5806], ["H", "4f", 0.4333, 0.5942, 0.3003], ["S", "2e", 0.8184, 0.25, 0.1656], ["O", "2e", 0.2364, 0.25, 0.3885], ["O", "2e", 0.9659, 0.25, 0.5198], ["F", "2e", 0.8198, 0.25, 0.0186], ["F", "4f", 0.0391, 0.0366, 0.1791], ["F", "4f", 0.4078, 0.5417, 0.8608]], "relaxed_in": "r²SCAN+rVV10", "starting_structure": "a measured one from the Crystallography Open Database"}, "ground_state": {"method": "r²SCAN+rVV10", "program": "our DFT code", "energy_above_hull_meV_per_atom": 381, "magnetic_order": "none"}, "notes_on_the_results": {"notes": ["What a shell has below the lowest energy that is counted, as in the 2s bands of N, O and F, is left out, so its count can be short. That limit may run through a band here, so the marks and centres of S 3p may depend on it.", "The remaining notes are on the crystal's structure and ground state.", "Its volume ends 6% smaller than in the measured structure from which it began. The calculation leaves out thermal and zero-point expansion."]}, "run_times": {"this_property": ["Our DFT code, r²SCAN+rVV10 single point with density of states (30 atoms, 75 k-points, 726-point k-mesh for the density of states): 39 s on 16 vCPUs (AMD EPYC)."]}}